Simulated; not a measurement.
{"formula": "Sc2Pd9Bi", "space_group": "P4/mmm", "property": "plasma frequency and Fermi velocity", "method": {"name": "r²SCAN", "program": "The DFT code and BoltzTraP2 26.3.1", "known_error": "In our tests on 28 metals, its plasma frequencies missed the measured ones by 13% in the median and were mostly too high, most of all in the magnets Fe and FeSn, at 1.7 and 2.6 times the measured."}, "notes": ["BoltzTraP2 interpolated the bands from 676 irreducible k-points. The sums over the Fermi surface are at 300 K, without spin–orbit coupling. The plasma frequency is Drude's, unscreened. All electrons are taken to have one mean free path λ, which isn't calculated. Correlations that make electrons heavier are left out."], "values": {"plasma_frequency_eV": 2.78, "rms_fermi_velocity_1e5_m_per_s": 5.15, "resistivity_times_mean_free_path_1e-16_ohm_m2": 36.0, "lowest_plasma_frequency_eV": 2.11, "highest_plasma_frequency_eV": 3.05, "resistivity_times_mean_free_path_along_best_axis_1e-16_ohm_m2": 31.2, "resistivity_times_mean_free_path_along_worst_axis_1e-16_ohm_m2": 52.0}, "structure": {"cell": {"a": 4.012, "c": 12.062}, "sites": [["Sc", "2g", 0, 0, 0.34], ["Pd", "1c", 0.5, 0.5, 0], ["Pd", "2e", 0, 0.5, 0.5], ["Pd", "2h", 0.5, 0.5, 0.3347], ["Pd", "4i", 0, 0.5, 0.1739], ["Bi", "1a", 0, 0, 0]], "relaxed_in": "r²SCAN", "starting_structure": "a calculated one from the Alexandria database"}, "ground_state": {"method": "r²SCAN", "program": "dft", "energy_above_hull_meV_per_atom": 0, "magnetic_order": "none"}, "notes_on_the_results": {"notes": ["The plasma frequency is 3.05 eV in the ab plane and 2.11 along c, with a root mean square of 2.78. On their own k-mesh, these sums have 0.18 states per eV and atom at the Fermi level.", "The resistivity times λ is 31.2 × 10⁻¹⁶ Ω m² in the ab plane and 52.0 along c, with a harmonic mean of 36.0."]}, "run_times": {"this_property": ["r²SCAN single point with band energies (12 atoms, 256 k-points, bands at 50 k-points): 28 s on 4 vCPUs (AMD EPYC).", "r²SCAN single point with band energies, 6 runs (12 atoms, 256 k-points): from 14 s (bands at 115 k-points) to 32 s (bands at 320 k-points) on 16 vCPUs (AMD EPYC), summing to 2.4 min.", "BoltzTraP2, band interpolation and Boltzmann transport, 4 runs (12 atoms, 8 bands): from 4 s (50 irreducible k-points) to 8 s (676 irreducible k-points) on 4 vCPUs (AMD EPYC), summing to 22 s.", "Together these used 41 vCPU-minutes."]}}